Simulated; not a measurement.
{"formula": "BiSbTe3", "space_group": "P2_1/m", "property": "electric field gradients and quadrupole couplings", "method": {"name": "r²SCAN+rVV10", "program": "dft", "known_error": "In our tests on 74 crystals, 83 quadrupole couplings of various elements lay typically 10% from the measured ones, and within 25% four times in five, though small ones can be far off."}, "notes": ["The gradients are for atoms at rest. Vzz is the tensor's principal value of largest size. A coupling is the size of eQVzz/h, for the isotope's tabulated quadrupole moment Q (Stone, IAEA, INDC(NDS)-0833, 2021, and for Bi arXiv:2503.19488). A site's number counts its element's sites in the structure's order. The gradients are calculated with harder PAW data than usual, which can change the gradients at elements other than Bi by about a tenth.", "Spin–orbit coupling is left out, which can move the gradients at and beside Bi, Sb and Te. In our tests it moved some heavy elements' by next to nothing, and Bi's in Bi₂Se₃ by over half.", "The remaining notes are on the crystal's structure and ground state.", "The ground state's two gaps alone don't show whether spin–orbit coupling has inverted the bands.", "Without spin–orbit coupling, the gap in r²SCAN+rVV10 of a compound of Pb, Bi or Po can be far wider than the real one, as it is in PbTe and Bi₂Te₃.", "With spin–orbit coupling a gap in r²SCAN+rVV10 is usually too narrow, unless the bands are inverted, so it needn't be nearer the real one than the gap without."], "caution": "The crystal's structure or ground state is in some doubt; see the notes after the results.", "values": {"sites": {"Bi": {"Vzz_1e21_V_per_m2": 2.87, "asymmetry": 0.3, "Vzz_axis": "at 35° to its shortest bond (to Te)", "isotope": "209Bi", "quadrupole_coupling_size_MHz": 29.3, "highest_NQR_line_MHz": 4.84}, "Sb": {"Vzz_1e21_V_per_m2": -3.29, "asymmetry": 0.73, "isotope": "121Sb", "quadrupole_coupling_size_MHz": 43.2, "highest_NQR_line_MHz": 12.0}, "Te1": {"Vzz_1e21_V_per_m2": -5.71, "asymmetry": 0.7}, "Te2": {"Vzz_1e21_V_per_m2": 9.84, "asymmetry": 0.58}, "Te3": {"Vzz_1e21_V_per_m2": -10.8, "asymmetry": 0.46}}}, "structure": {"cell": {"a": 7.435, "b": 4.305, "c": 11.295, "beta": 100.95}, "sites": [["Bi", "2e", 0.1388, 0.25, 0.1425], ["Sb", "2e", 0.2649, 0.25, 0.5002], ["Te", "2e", 0.5365, 0.25, 0.3373], ["Te", "2e", 0.7418, 0.25, 0.0193], ["Te", "2e", 0.9635, 0.25, 0.6655]], "relaxed_in": "r²SCAN+rVV10", "starting_structure": "a calculated one from the Alexandria database"}, "ground_state": {"method": "r²SCAN+rVV10", "program": "dft", "energy_above_hull_meV_per_atom": 40, "magnetic_order": "none"}, "notes_on_the_results": {"notes": ["By Löwdin's projections, Bi's p orbital along the axis of Vzz holds 0.85 electrons, and the two across it 0.87 each on average. These counts move charge from anions to cations, so they compare only between sites with like neighbours, and to about 0.03 electron. In our tests an imbalance of under 0.2 electron followed the gradient poorly.", "The remaining notes are on the crystal's structure and ground state.", "Another structure of this formula, one from the Materials Project in space group R3m, lies 34 meV per atom below the crystal."]}, "run_times": {"this_property": ["r²SCAN+rVV10 single point with electric field gradients (10 atoms, 120 k-points, 800 eV cutoff): 23 s on 16 vCPUs (AMD EPYC).", "r²SCAN+rVV10 single point (10 atoms, 120 k-points): 12 s on 16 vCPUs (AMD EPYC).", "Together these used 9.3 vCPU-minutes."]}}